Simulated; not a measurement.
{"formula": "Dy2Fe12P7", "space_group": "Pm", "property": "orbital make-up of the electronic states", "method": {"name": "r²SCAN, with Löwdin's projections of the states", "program": "our DFT code", "known_error": "In our tests on 61 crystals, our DFT code and VASP agreed within 0.05 eV on a centre and 1 point on a share nine times in ten, but another choice of orbitals often changes a share by 10 to 60% of itself, and typically moves a centre by 0.1 eV, or by 0.3 for an early metal's d and 0.7 for a metal's p."}, "notes": ["Our DFT code projects the states on free atoms' orbitals, made orthogonal by Löwdin's method, and our own script averages over energy, so counts and shares are approximate.", "A shell's centre is the mean energy of the middle 80% of its filled states, over all its element's atoms, and its marks are the means around their 10% and 90% points. Its count includes its share of the bonds, so a formally empty shell has one too.", "Energies are from the Fermi level, and states are counted down to −12 eV, or −17 for Dy 5d and P 3p. A shell may have gaps between its marks, so its centre is a mean and needn't be a level. Weight in a distant band can pull a mark far out, and the centre too.", "Densities of states are of both spins, and are converged to about 5%, except beside narrow peaks and in dips. Those at the Fermi level are averaged over about 0.1 eV, so beside a steep edge they take in its tail.", "The rest of the states lies in shells that aren't named, such as most elements' outer s, or in no orbital, as between the atoms. Most metals' empty p shells aren't projected on, so their neighbours' counts and shares take in part of that weight.", "The d shell of Dy is wide enough to take in part of the neighbours' states, so its weight in the filled states and at the Fermi level can be too high.", "The remaining notes are on the crystal's structure and ground state.", "Dy is calculated as trivalent, with its 4f electrons held in the core, so their moment and levels are left out. Its PAW file is pslibrary's, regenerated with an added f projector that was set by agreement with VASP.", "r²SCAN puts the magnetic metals Cr, Fe and Co too low in energy beside many of their compounds, so one that has been made can seem unstable, most of all where that element is among its competing phases.", "r²SCAN can give a metal moments that are too large, or that the real one lacks, and can choose the wrong order."], "caution": "The crystal's structure or ground state is in some doubt; see the notes after the results.", "values": {"filled_shells": {"Dy 5d": {"electrons_per_atom": 2.6, "centre_eV": -3.73, "lower_mark_eV": null, "upper_mark_eV": -0.8}, "Fe 3d": {"electrons_per_atom": 6.8, "centre_eV": -2.91, "lower_mark_eV": -5.4, "upper_mark_eV": -0.9}, "P 3p": {"electrons_per_atom": 3.9, "centre_eV": -5.3, "lower_mark_eV": -7.3, "upper_mark_eV": -2.1}}, "states_at_the_fermi_level_per_eV_per_atom": 0.48, "mean_states_per_eV_per_atom_in_ranges_from_the_fermi_level": {"−1.5 to 0 eV": 0.63, "−0.3 to 0 eV": 0.42, "0 to 0.3 eV": 0.6, "0 to 1.5 eV": 0.82}, "shares_at_the_fermi_level_percent": {"Fe 3d": 79, "P 3p": 8, "Dy 5d": 6, "the rest": 6}, "states_at_the_fermi_level_per_eV_per_atom_of_its_element": {"Dy 5d": 0.3, "Fe 3d": 0.67, "P 3p": 0.12}}, "structure": {"cell": {"a": 9.249, "b": 3.56, "c": 9.404, "beta": 119.4}, "sites": [["Dy", "1a", 0, 0, 0], ["Dy", "1b", 0.3293, 0.5, 0.6616], ["Fe", "1a", 0.0895, 0, 0.7091], ["Fe", "1a", 0.2842, 0, 0.3764], ["Fe", "1a", 0.3984, 0, 0.1699], ["Fe", "1a", 0.6078, 0, 0.8974], ["Fe", "1a", 0.7854, 0, 0.6094], ["Fe", "1a", 0.823, 0, 0.217], ["Fe", "1b", 0.0515, 0.5, 0.2848], ["Fe", "1b", 0.2321, 0.5, 0.9422], ["Fe", "1b", 0.5334, 0.5, 0.424], ["Fe", "1b", 0.5773, 0.5, 0.1314], ["Fe", "1b", 0.7071, 0.5, 0.764], ["Fe", "1b", 0.8881, 0.5, 0.472], ["P", "1a", 0.075, 0, 0.4559], ["P", "1a", 0.3725, 0, 0.9196], ["P", "1a", 0.539, 0, 0.617], ["P", "1a", 0.6678, 0, 0.3397], ["P", "1b", 0.2606, 0.5, 0.2022], ["P", "1b", 0.7817, 0.5, 0.0412], ["P", "1b", 0.9541, 0.5, 0.752]], "relaxed_in": "r²SCAN", "starting_structure": "a calculated one from the Materials Project"}, "ground_state": {"method": "r²SCAN", "program": "our DFT code", "energy_above_hull_meV_per_atom": 29, "magnetic_order_without_4f_moments": "ferrimagnetic", "kind_of_order_is_decided_in_this_method": false}, "notes_on_the_results": {"notes": ["Part of Dy 5d lies far down, among the s bands, which pull its lower mark down to −10.1 eV, so that isn't given as a value.", "Within 1.5 eV of the Fermi level the density of states, per eV and atom and averaged over about 0.1 eV, is highest (1.04) at +0.70 eV. Within 1.5 eV of the Fermi level it is lowest (0.35) at −0.10 eV.", "The remaining notes are on the crystal's structure and ground state.", "The crystal's relaxation began in space group P-6 with 21 atoms in the primitive cell, and didn't keep that symmetry.", "A non-collinear magnetic order, of which none was calculated, is likely to be lower."]}, "run_times": {"this_property": ["Our DFT code, r²SCAN single point with density of states (21 atoms, 250 k-points, 1,152-point k-mesh for the density of states, spin-polarised): 9.5 min on 16 vCPUs (AMD EPYC)."]}}